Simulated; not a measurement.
{"formula": "MgAl2O4", "space_group": "P3m1", "property": "surface energy and band edges", "of": {"face": "(1 0 -1 2)", "terminations": ["Mg (out of 3 Mg), with 4 O at 0.91 Å beneath it as cut", "2 Mg (out of 3 Mg), with MgAl5O12 at 1.00 Å beneath it as cut"]}, "method": {"name": "r²SCAN on a slab", "program": "dft"}, "notes": ["The cut shares one plane's atoms unevenly between the two sides, and a face that ends in a whole plane can have very different values.", "The cut breaks 11.2 Al–O (1.90 to 2.04 Å) and 7.1 Mg–O (1.91 to 2.09 Å) bonds per nm², for the two new faces together.", "The slab's two sides differ, so its energy and stress are their means, and any pair of numbers is in the order of the terminations.", "The slab is bare and stoichiometric. A learned potential (PET-OMat) chose its cut.", "The remaining notes are on the crystal's structure and ground state.", "The gap in r²SCAN is typically 20 to 30% too narrow, by our tests."], "caution": "Some of these results are doubtful; see the notes after them.", "values": {"mean_surface_energy_J_per_m2": null, "ionisation_energy_eV": null, "electron_affinity_eV": null}, "structure": {"cell": {"a": 5.713, "c": 14.005}, "sites": [["Mg", "1a", 0, 0, 0], ["Mg", "1a", 0, 0, 0.2491], ["Mg", "1a", 0, 0, 0.6223], ["Mg", "1b", "1/3", "2/3", 0.3379], ["Mg", "1b", "1/3", "2/3", 0.58], ["Mg", "1c", "2/3", "1/3", 0.9178], ["Al", "1b", "1/3", "2/3", 0.9611], ["Al", "1c", "2/3", "1/3", 0.2931], ["Al", "1c", "2/3", "1/3", 0.6696], ["Al", "3d", 0.1689, 0.8311, 0.7933], ["Al", "3d", 0.5002, 0.4998, 0.1267], ["Al", "3d", 0.8361, 0.1639, 0.458], ["O", "1a", 0, 0, 0.3857], ["O", "1a", 0, 0, 0.8584], ["O", "1b", "1/3", "2/3", 0.1967], ["O", "1b", "1/3", "2/3", 0.7219], ["O", "1c", "2/3", "1/3", 0.0558], ["O", "1c", "2/3", "1/3", 0.5405], ["O", "3d", 0.1539, 0.8461, 0.5301], ["O", "3d", 0.1845, 0.8155, 0.0472], ["O", "3d", 0.481, 0.519, 0.8726], ["O", "3d", 0.5206, 0.4794, 0.3808], ["O", "3d", 0.815, 0.185, 0.2042], ["O", "3d", 0.8369, 0.1631, 0.7171]], "relaxed_in": "r²SCAN", "starting_structure": "a calculated one from the Materials Project", "slab": {"atoms": 210, "thickness_A": 20.2, "surface_cell": {"a": 5.71, "b": 17.15, "gamma": 90.0}}}, "ground_state": {"method": "r²SCAN", "program": "dft", "energy_above_hull_meV_per_atom": 9, "magnetic_order": "none"}, "notes_on_the_results": {"notes": ["As cut, the slab has an electric field inside, from a polar cut or from charge that passes between its sides, and it wasn't relaxed. Another termination of this face needn't have one. Such a field tilts a slab's levels, and makes its energy depend on its thickness. So its figures are unreliable, and none is given as a value.", "The remaining notes are on the crystal's structure and ground state.", "The crystal lies 9 meV per atom above another structure of this formula, a measured one (COD 9005807) in space group Fd-3m."], "on_the_method": {"known_error": "None applies, since it gives no value."}}, "run_times": {"this_property": ["The learned potential PET-OMat, first guess at the structure, which DFT may not use (42 atoms): 16 s on 4 vCPUs (AMD EPYC).", "The learned potential PET-OMat, screening and relaxations of candidate slabs, 9 runs: from 9 s (at most 128 atoms) to 9.8 min (at most 200 atoms, 6 faces) on 16 vCPUs, summing to 42 min.", "r²SCAN single point, 26 runs: from 17 s (168 atoms, 2 k-points, cell with vacuum) to 22 min (210 atoms, 40 k-points, cell with vacuum) on 16 vCPUs, summing to 2.1 h.", "r²SCAN single point, 6 runs (42 atoms): from 28 s (32 k-points) to 2.0 min (48 k-points) on 4 vCPUs (Intel Xeon), summing to 7.4 min.", "r²SCAN relaxation in a fixed cell, 7 runs (cell with vacuum): from 84 s (168 atoms, 4 k-points, 6 steps) to 14 min (210 atoms, 21 k-points, 6 steps) on 16 vCPUs (Intel Xeon), summing to 34 min.", "HSE06 single point with band energies (42 atoms, 36 k-points, bands at 1 k-point): 25 s on 16 vCPUs (AMD EPYC).", "r²SCAN single point with band energies (42 atoms, 36 k-points, bands at 1 k-point): 27 s on 4 vCPUs (Intel Xeon).", "r²SCAN single point with band energies, 2 runs (252 atoms, 6 k-points, bands at 14 k-points, cell with vacuum): 3.4 min each on 16 vCPUs (AMD EPYC).", "HSE06 single point, 3 runs (cell with vacuum): from 87 s (168 atoms, 2 k-points) to 7.5 min (126 atoms, 8 k-points) on 16 vCPUs, summing to 16 min.", "Together these used 60 vCPU-hours.", "These runs were for 8 cuts of its faces together."]}}